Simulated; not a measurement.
{"formula": "CdP2", "space_group": "P4_32_12", "property": "point defect", "of": {"defect": "Si on P's site", "site": ["P", "8b", 0.1925, 0.7147, 0.4348]}, "method": {"name": "DD-RSH-CAM supercell at one k-point, with the atoms held where r²SCAN left them after a search in PBEsol, and corrected for its size", "program": "VASP 6.6.1, with our DFT code for the band gap and the permittivities, and pydefect 0.10.1 for the correction", "known_error": "Four deep acceptors' levels were 0.4 to 1.2 eV deeper than measured."}, "notes": ["Only the nearest neighbours are listed, so longer bonds may be left out.", "The remaining notes are on the crystal's structure and ground state.", "The gap in r²SCAN is typically 20 to 30% too narrow, by our tests."], "values": {"host_band_gap_eV": 2.2, "stable_charges": [1, 0, -1], "transition_levels": [{"charges": "+1/0", "above_valence_band_eV": 0.28, "below_conduction_band_eV": 1.92}, {"charges": "0/-1", "above_valence_band_eV": 0.82, "below_conduction_band_eV": 1.38}]}, "structure": {"cell": {"a": 5.317, "c": 19.838}, "sites": [["Cd", "8b", 0.1264, 0.3477, 0.2016], ["P", "8b", 0.0202, 0.0231, 0.626], ["P", "8b", 0.1925, 0.7147, 0.4348]], "relaxed_in": "r²SCAN", "starting_structure": "a calculated one from the Materials Project"}, "ground_state": {"method": "r²SCAN", "program": "our DFT code", "energy_above_hull_meV_per_atom": 0, "magnetic_order": "none"}, "notes_on_the_results": {"notes": ["Charges from +1 to −1 were calculated, in a supercell of 96 atoms whose images lie 10.6 Å apart. There, at one mean-value k-point, away from Γ, VASP relaxed seven defect structures with PBEsol, and then, with r²SCAN, the best at each charge that the defect held. A relaxation stops, often at its first step in the second functional, once it is predicted to gain under 4 meV more in the first or 8 meV in the second, and that gain is counted. One that runs out of steps may have up to 50 meV left. The size correction (after Kumagai and Oba) uses a static permittivity of 10.4 to 10.8 by axis. Of two sites it is on the one that is lowest at a charge of −1, by 0.07 eV in PBEsol. Its other charges were started only there, and on another site its levels may differ.", "VASP then ran DD-RSH-CAM on three of the defect's structures and on the perfect cell, with the atoms held. Those are the states that were stable in r²SCAN or might become so, and the hybrid hasn't tested any other charge. The valence-band top is the perfect cell's highest level, moved by r²SCAN's step from its k-point to the true top, and the gap of 2.2 eV is DD-RSH-CAM's by our DFT code. DD-RSH-CAM's share of exact exchange falls from 100% at short range to 11% at long range, which is the inverse of the crystal's electronic permittivity, and is half way between at 0.4 Å.", "As the Fermi level rises through the gap, the defect's charge goes from +1 to 0, then −1. (+1/0) lies 0.28 eV above the valence-band top and 1.92 eV below the conduction-band bottom. (0/−1) lies 0.82 eV above the valence-band top and 1.38 eV below the conduction-band bottom.", "Counting from the valence-band top, the study from r²SCAN's energies, in HSE06's gap of 2.1 eV, has (+1/0) at 0.27 eV; (0/−1) at 0.74 eV. That puts (+1/0) 1.88 eV and (0/−1) 1.41 eV below HSE06's conduction-band bottom.", "At a charge of −1, it has 2 P at 2.24 Å and 2 Cd at 2.51 to 2.55 Å, where P had 2 P at 2.17 to 2.22 Å and 2 Cd at 2.55 to 2.60 Å. At a charge of 0, with one unpaired electron and 31% of the atoms' spin on one Si, it has 2 P at 2.23 Å and 2 Cd at 2.60 Å, where P had 2 P at 2.17 to 2.22 Å and 2 Cd at 2.55 to 2.60 Å. At a charge of +1, it has 2 P at 2.22 Å and 2 Cd at 2.61 to 2.75 Å, where P had 2 P at 2.17 to 2.22 Å and 2 Cd at 2.55 to 2.60 Å."]}, "run_times": {"this_property": ["Our DFT code, r²SCAN DFPT permittivity and Born charges with their ground state (24 atoms, 32 k-points, further k-points of its own for the field's response): 54 s on 16 vCPUs (AMD EPYC).", "Our DFT code, RPA@r²SCAN dielectric matrix at one q-point with its ground state (24 atoms, 2 k-points, 2,340 empty bands, 100 eV screening cutoff): 1.9 min on 16 vCPUs (AMD EPYC).", "Our DFT code, DD-RSH-CAM single point (24 atoms, 18 k-points): 2.4 min on 16 vCPUs (AMD EPYC).", "Our DFT code, DD-RSH-CAM's screened stand-in single point with band energies (24 atoms, 18 k-points, bands at 4 k-points): 4.2 min on 16 vCPUs (AMD EPYC).", "Our DFT code, r²SCAN single point (24 atoms, 18 k-points): 18 s on 4 vCPUs (AMD EPYC).", "Our DFT code, HSE06 single point with band energies (24 atoms, 18 k-points, bands at 4 k-points): 2.9 min on 16 vCPUs (AMD EPYC).", "Our DFT code, r²SCAN single point with band energies (24 atoms, 36 k-points, bands at 4 k-points): 22 s on 4 vCPUs (AMD EPYC).", "Our DFT code, r²SCAN DFPT Γ-point phonons, permittivity and Born charges with their ground state (24 atoms, 32 k-points, further k-points of its own for the field's response): 2.2 min on 16 vCPUs (AMD EPYC).", "pydefect, finite-size charge corrections, 9 runs: 2 to 5 s each on 4 vCPUs (AMD EPYC), summing to 29 s.", "Its runs, timed or not, include those on the perfect crystal, and the semilocal search for the defect's structures."]}}